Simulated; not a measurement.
{"formula": "FePtSe4", "space_group": "C2/m", "property": "altermagnetism and spin splitting", "method": {"name": "r²SCAN+rVV10", "program": "dft", "known_error": "Its classing of a given order agreed with a second analysis for all 137 antiferromagnets in our tests, so it is as sure as the calculated order and structure."}, "notes": ["The values leave out spin–orbit coupling.", "The remaining notes are on the crystal's structure and ground state.", "Without a U, r²SCAN+rVV10 can turn an insulating sulfide or selenide with moments into a metal, as r²SCAN did GaV₄S₈ in our tests, though most such metals had no gap in HSE06 either.", "r²SCAN+rVV10 can give a metal moments that are too large, or that the real one lacks, and can choose the wrong order."], "caution": "The crystal's structure or ground state is in some doubt; see the notes after the results.", "values": {"is_altermagnet": false, "largest_spin_moment_within_a_sphere_μB": 2.12}, "structure": {"cell": {"a": 12.33, "b": 3.633, "c": 6.314, "beta": 121.08}, "sites": [["Fe", "2a", 0, 0, 0], ["Pt", "2d", 0, 0.5, 0.5], ["Se", "4i", 0.1242, 0, 0.7999], ["Se", "4i", 0.3779, 0, 0.7188]], "relaxed_in": "r²SCAN+rVV10", "starting_structure": "a calculated one from the Alexandria database"}, "ground_state": {"method": "r²SCAN+rVV10", "program": "dft", "energy_above_hull_meV_per_atom": 68, "magnetic_order": "antiferromagnetic"}, "notes_on_the_results": {"notes": ["In the calculated order, spins are opposed in all of the Fe–Fe pairs at 3.63 Å. The real crystal's pattern can be another.", "It isn't an altermagnet, since a translation takes one spin's atoms to the other's, which makes the two spins' bands the same at every k-point. None of the orders that were searched is one.", "The remaining notes are on the crystal's structure and ground state.", "Against the structure on which the magnetic orders were first compared, the lowest one's relaxation strains the crystal by up to 1.6%."]}}